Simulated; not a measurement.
{"formula": "Cs3Bi2", "space_group": "C2/c", "property": "electronic permittivity and Born charges", "method": {"name": "HSE06 perturbation theory, with the ions held, on the structure from r²SCAN+rVV10, in its magnetic order", "program": "dft", "known_error": "In our tests of HSE06 on 15 magnetic insulators, beside four in which it gave no value or didn't finish, the electronic permittivity was typically 6% from the measured one, and no crystal's mean error was much over 10%, except in two compounds of Eu, whose values were 20 and 51% too high."}, "notes": ["HSE06, or a U, can also open a gap in a crystal that is really a metal, and an insulator's response then doesn't apply to it.", "The structure's stability wasn't tested in HSE06."], "caution": "Some of these results are doubtful; see the notes after them.", "structure": {"cell": {"a": 10.02, "b": 10.197, "c": 10.182, "beta": 103.39}, "sites": [["Cs", "4e", 0, 0.1606, 0.25], ["Cs", "8f", 0.2155, 0.4503, 0.9889], ["Bi", "8f", 0.0963, 0.221, 0.6605]], "relaxed_in": "r²SCAN+rVV10", "starting_structure": "a measured one from the Crystallography Open Database"}, "values": {"electronic_permittivity": null, "refractive_index": null, "principal_refractive_indices": null, "birefringence": null, "reflectance_below_the_gap": null, "electronic_polarisability_Å3_per_formula_unit": null, "electronic_permittivity_tensor": null, "born_charges_e": null}, "ground_state": {"method": "r²SCAN+rVV10", "program": "dft", "energy_above_hull_meV_per_atom": 22, "magnetic_order": "ferromagnetic", "kind_of_order_is_decided_in_this_method": false}, "notes_on_the_results": {"notes": ["The numbers that follow are only as calculated, and are too unsure to count as results. The response to a field didn't converge with the k-points of our usual mesh, and a run on a finer one gave no result.", "Electronic permittivity ε∞, with the ions held: 5.92 along b, and from 6.44 to 10.00 in the plane of a and c, with a mean of 7.45. Well below the gap and above the vibrations, the mean gives a refractive index of 2.730, and the birefringence is 0.728.", "Born charges in e, as means over directions: Cs1 +1.35 (principal values +1.03, +1.20 and +1.83), Cs2 +1.05 (principal values +0.73, +0.97 and +1.45), Bi −1.73 (principal values −2.24, −1.72 and −1.23).", "The crystal has no gap in r²SCAN+rVV10, and a separate run found one of 0.13 eV in HSE06. Spin–orbit coupling, which is left out, may narrow or close this gap. In our tests on 266 insulators with bismuth, it took 0.45 eV off the gap in the median, and up to 1.7.", "Where the gap without exact exchange is narrow or closed, as it is here, HSE06's electronic permittivity can be far off.", "The remaining notes are on the crystal's structure and ground state.", "The magnetic order is undecided, since a rougher run with opposed spins, which are slight within the atomic spheres, ended near or below parallel spins and wasn't followed up. DFT often gives a metal weak moments that the real one lacks, so this one's may not be real.", "The moments vanish in a run with spin–orbit coupling, so the magnetic order that is given may exist only without it."]}, "run_times": {"this_property": ["HSE06 single point (10 atoms, 18 k-points, spin-polarised): 39 s on 16 vCPUs (AMD EPYC).", "HSE06 DFPT permittivity and Born charges with their ground state (10 atoms, 18 k-points, spin-polarised): 74 min on 32 vCPUs (AMD EPYC).", "PBEsol single point (10 atoms, 24 k-points, spin-polarised): 11 s on 4 vCPUs (AMD EPYC).", "PBEsol single point (10 atoms, 180 k-points, spin-polarised): 20 s on 16 vCPUs (AMD EPYC).", "PBEsol single point with band energies, 2 runs (10 atoms, 180 k-points, spin-polarised): 23 s (bands at 20 k-points) and 50 s (bands at 168 k-points) on 16 vCPUs (AMD EPYC).", "HSE06 DFPT permittivity and Born charges with their ground state, unfinished (10 atoms, 75 k-points, spin-polarised): 10 h on 32 vCPUs (AMD EPYC).", "Together these used 360 vCPU-hours."]}}